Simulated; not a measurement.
{"series": "The Σ13 (320)[001] symmetric tilt boundary in fcc crystals", "what_changes": "the crystal", "about": "These values are gathered from the members' own records, and the series may have further members that aren't given here. A pair of members is compared in the methods that have both. The methods disagree on it if two put it in opposite orders, each by more than any stated margin, and it's otherwise too close to tell if one is within that margin. Signs are counted likewise. A percentage is null where the mean size is within the margin. Agreement between methods doesn't show that they're right.", "quantities": [{"quantity": "the boundary's energy, in J/m²", "methods_and_checks": [{"for": ["Ag", "Al", "Au", "Cu", "Ir", "Rh"], "about": "DFT at 0 K in the DFT code, on the lowest form that a search with potentials found, but for any that was set aside. r²SCAN relaxed it, and PBEsol and RPBE are single points, scaled to their own bulk volumes. The parted faces keep the boundary's repeat, with no larger reconstruction, and may keep part of the boundary. This sort missed its lab check, of clean boundaries in metals. The median of three of our higher-energy boundaries stood for a polycrystal. The energies were measured hot, and ours are at 0 K. Works of separation are unchecked."}, {"for": ["Co", "Ni", "Pd", "Pt"], "about": "DFT at 0 K in the DFT code, on the lowest form that a search with potentials found, but for any that was set aside. The parted faces keep the boundary's repeat, with no larger reconstruction, and may keep part of the boundary. This sort missed its lab check, of clean boundaries in metals. The median of three of our higher-energy boundaries stood for a polycrystal. The energies were measured hot, and ours are at 0 K. Works of separation are unchecked."}], "members": [{"member": "Ag", "r²SCAN": 0.49, "PBEsol": 0.585, "RPBE": 0.389}, {"member": "Al", "r²SCAN": 0.577, "PBEsol": 0.494, "RPBE": 0.437}, {"member": "Au", "r²SCAN": 0.376, "PBEsol": 0.491, "RPBE": 0.313}, {"member": "Co"}, {"member": "Cu", "r²SCAN": 0.842, "PBEsol": 0.883, "RPBE": 0.687}, {"member": "Ir", "r²SCAN": 1.956, "PBEsol": 2.071, "RPBE": 1.771}, {"member": "Ni"}, {"member": "Pd"}, {"member": "Pt"}, {"member": "Rh", "r²SCAN": 1.545, "PBEsol": 1.682, "RPBE": 1.38}]}, {"quantity": "the work of separation, in J/m²", "methods_and_checks": [{"for": ["Ag", "Al", "Au", "Cu", "Ir", "Rh"], "about": "DFT at 0 K in the DFT code, on the lowest form that a search with potentials found, but for any that was set aside. r²SCAN relaxed it, and PBEsol and RPBE are single points, scaled to their own bulk volumes. The parted faces keep the boundary's repeat, with no larger reconstruction, and may keep part of the boundary. This sort missed its lab check, of clean boundaries in metals. The median of three of our higher-energy boundaries stood for a polycrystal. The energies were measured hot, and ours are at 0 K. Works of separation are unchecked."}, {"for": ["Co", "Ni", "Pd", "Pt"], "about": "DFT at 0 K in the DFT code, on the lowest form that a search with potentials found, but for any that was set aside. The parted faces keep the boundary's repeat, with no larger reconstruction, and may keep part of the boundary. This sort missed its lab check, of clean boundaries in metals. The median of three of our higher-energy boundaries stood for a polycrystal. The energies were measured hot, and ours are at 0 K. Works of separation are unchecked."}], "members": [{"member": "Ag", "r²SCAN": 1.75, "PBEsol": 1.91, "RPBE": 1.01}, {"member": "Al", "r²SCAN": 1.71, "PBEsol": 1.87, "RPBE": 1.42}, {"member": "Au", "r²SCAN": 1.88, "PBEsol": 2.1, "RPBE": 1.11}, {"member": "Co"}, {"member": "Cu", "r²SCAN": 3.01, "PBEsol": 3.16, "RPBE": 2.11}, {"member": "Ir", "r²SCAN": 4.58, "PBEsol": 4.92, "RPBE": 3.72}, {"member": "Ni"}, {"member": "Pd"}, {"member": "Pt"}, {"member": "Rh", "r²SCAN": 3.97, "PBEsol": 4.34, "RPBE": 3.13}]}, {"quantity": "the excess volume, in Å³/Å²", "methods_and_checks": [{"for": ["Ag", "Al", "Au", "Cu", "Ir", "Rh"], "about": "DFT at 0 K in the DFT code, on the lowest form that a search with potentials found, but for any that was set aside. r²SCAN relaxed it, and PBEsol and RPBE are single points, scaled to their own bulk volumes. The parted faces keep the boundary's repeat, with no larger reconstruction, and may keep part of the boundary. This sort missed its lab check, of clean boundaries in metals. The median of three of our higher-energy boundaries stood for a polycrystal. The energies were measured hot, and ours are at 0 K. Works of separation are unchecked."}, {"for": ["Co", "Ni", "Pd", "Pt"], "about": "DFT at 0 K in the DFT code, on the lowest form that a search with potentials found, but for any that was set aside. The parted faces keep the boundary's repeat, with no larger reconstruction, and may keep part of the boundary. This sort missed its lab check, of clean boundaries in metals. The median of three of our higher-energy boundaries stood for a polycrystal. The energies were measured hot, and ours are at 0 K. Works of separation are unchecked."}], "members": [{"member": "Ag", "r²SCAN": 0.26}, {"member": "Al", "r²SCAN": 0.45}, {"member": "Au", "r²SCAN": 0.27}, {"member": "Co"}, {"member": "Cu", "r²SCAN": 0.22}, {"member": "Ir", "r²SCAN": 0.36}, {"member": "Ni"}, {"member": "Pd"}, {"member": "Pt"}, {"member": "Rh", "r²SCAN": 0.32}]}]}